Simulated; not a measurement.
{"formula": "SrBeTh2N4", "space_group": "Cmcm", "property": "orbital make-up of the electronic states", "method": {"name": "r²SCAN, with Löwdin's projections of the states", "program": "our DFT code", "known_error": "In our tests on 61 crystals, our DFT code and VASP agreed within 0.05 eV on a centre and 1 point on a share nine times in ten, but another choice of orbitals often changes a share by 10 to 60% of itself, and typically moves a centre by 0.1 eV, or by 0.3 for an early metal's d and 0.7 for a metal's p."}, "notes": ["Our DFT code projects the states on free atoms' orbitals, made orthogonal by Löwdin's method, and our own script averages over energy, so counts and shares are approximate.", "A shell's centre is the mean energy of the middle 80% of its filled states, over all its element's atoms, and its marks are the means around their 10% and 90% points. Its count includes its share of the bonds, so a formally empty shell has one too.", "What a shell has below the lowest energy that is counted, as in the 2s bands of N, O and F, is left out, so its count can be short.", "Energies are from the valence-band top, and states are counted down to −12 eV. A shell may have gaps between its marks, so its centre is a mean and needn't be a level. Weight in a distant band can pull a mark far out, and the centre too.", "The shares of the highest filled and the lowest empty state are means over any states that are degenerate with them. Those within 0.3 eV can differ, since a flatter band nearby can outweigh that state.", "In reality the 5f states of Th are much changed by spin–orbit coupling and by correlation, which are left out, so their figures are only a rough guide.", "The rest of the states lies in shells that aren't named, such as most elements' outer s, or in no orbital, as between the atoms. Most metals' empty p shells aren't projected on, so their neighbours' counts and shares take in part of that weight.", "The empty d shell of Sr is projected on for the shares, and not for the counts.", "The d shells of Sr and Th are wide enough to take in part of the neighbours' states, so their weight in the filled states can be too high.", "The f shell of Th is empty in the free atom, so its count is mixed in from other states, and its weight in the filled states depends much on the projection.", "r²SCAN puts the empty f levels of Th too low, so their share of the lowest empty states can be too high.", "These states are calculated without spin–orbit coupling, which would split Th 5f and Th 6d.", "The remaining notes are on the crystal's structure and ground state.", "The gap in r²SCAN is typically 20 to 30% too narrow, by our tests.", "With spin–orbit coupling a gap in r²SCAN is usually too narrow, so it needn't be nearer the real one than the gap without."], "values": {"filled_shells": {"Th 6d": {"electrons_per_atom": 1.8, "centre_eV": -2.49, "lower_mark_eV": -6.5, "upper_mark_eV": -0.9}, "Th 5f": {"electrons_per_atom": 0.7, "centre_eV": -1.38, "lower_mark_eV": -5.1, "upper_mark_eV": -0.4}, "N 2p": {"electrons_per_atom": 4.1, "centre_eV": -1.75, "lower_mark_eV": -3.5, "upper_mark_eV": -0.5}}, "shares_within_0.3_eV_of_the_valence_band_top_percent": {"N 2p": 75, "Th 5f": 7, "Th 6d": 4, "Sr 4d": 3, "the rest": 10}, "shares_within_0.3_eV_of_the_conduction_band_bottom_percent": {"Th 6d": 64, "Sr 4d": 18, "N 2p": 7, "Th 5f": 7, "the rest": 5}, "shares_of_the_highest_filled_state_percent": {"N 2p": 75, "Sr 4d": 7, "Th 5f": 4, "Th 6d": 3, "the rest": 11}, "shares_of_the_lowest_empty_state_percent": {"Th 6d": 66, "Sr 4d": 21, "N 2p": 5, "Th 5f": 4, "the rest": 4}}, "structure": {"cell": {"a": 3.695, "b": 12.081, "c": 11.551}, "sites": [["Sr", "4c", 0, 0.0894, 0.25], ["Be", "4c", 0, 0.8015, 0.25], ["Th", "8f", 0, 0.3683, 0.0596], ["N", "4a", 0, 0, 0], ["N", "4c", 0, 0.424, 0.25], ["N", "8f", 0, 0.2542, 0.6214]], "relaxed_in": "r²SCAN", "starting_structure": "a calculated one from the Alexandria database"}, "ground_state": {"method": "r²SCAN", "program": "our DFT code", "energy_above_hull_meV_per_atom": 56, "magnetic_order": "none"}, "run_times": {"this_property": ["Our DFT code, r²SCAN single point with density of states, 2 runs (16 atoms, 147 k-points, 1,280-point k-mesh for the density of states): 50 to 77 s each on 16 vCPUs (Intel Xeon).", "Of these, the runs added for the analysis of the shells (methods run: r²SCAN) used 21 vCPU-minutes.", "Of these, the runs added for the analysis of the band edges (methods run: r²SCAN) used 13 vCPU-minutes.", "A calculation may also rest on runs that weren't added for it."]}}